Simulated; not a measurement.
{"formula": "La3RhSn3", "space_group": "C2/m", "property": "band gap", "method": {"name": "HSE06, without phonons or spin–orbit coupling", "program": "dft", "known_error": "In our tests HSE06 closed several narrow gaps, of up to 0.3 eV, and an optical one of 0.75 eV. A zero can also be false where the real crystal has a lower symmetry."}, "notes": ["The remaining notes are on the crystal's structure and ground state.", "r²SCAN can give a metal moments that are too large, or that the real one lacks, and can choose the wrong order."], "caution": "The crystal's structure or ground state is in some doubt; see the notes after the results.", "structure": {"cell": {"a": 11.664, "b": 4.684, "c": 15.613, "beta": 109.58}, "sites": [["La", "4i", 0.0226, 0, 0.3839], ["La", "4i", 0.1017, 0, 0.9219], ["La", "4i", 0.2448, 0, 0.2427], ["Rh", "4i", 0.2478, 0, 0.6141], ["Sn", "4i", 0.3448, 0, 0.466], ["Sn", "4i", 0.383, 0, 0.9222], ["Sn", "4i", 0.4629, 0, 0.7606]], "relaxed_in": "r²SCAN", "starting_structure": "a calculated one from the Alexandria database"}, "values": {"band_gap_eV": 0.0}, "ground_state": {"method": "r²SCAN", "program": "dft", "energy_above_hull_meV_per_atom": 33, "band_gap_eV": 0.0, "band_gap_with_spin_orbit_eV": 0.0, "magnetic_order": "antiferromagnetic", "kind_of_order_is_decided_in_this_method": false}, "notes_on_the_results": {"notes": ["The remaining notes are on the crystal's structure and ground state.", "The magnetic order is undecided, since the lowest states are too close to rank with confidence."]}, "run_times": {"this_property": ["HSE06 single point with band energies (28 atoms, 15 k-points, bands at 13 k-points, spin-polarised): 88 s on 32 vCPUs (AMD EPYC)."]}}